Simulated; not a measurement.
{"formula": "VCrIrSi", "space_group": "F-43m", "property": "orbital make-up of the electronic states", "method": {"name": "r²SCAN, with Löwdin's projections of the states", "program": "our DFT code", "known_error": "In our tests on 61 crystals, our DFT code and VASP agreed within 0.05 eV on a centre and 1 point on a share nine times in ten, but another choice of orbitals often changes a share by 10 to 60% of itself, and typically moves a centre by 0.1 eV, or by 0.3 for an early metal's d and 0.7 for a metal's p."}, "notes": ["Our DFT code projects the states on free atoms' orbitals, made orthogonal by Löwdin's method, and our own script averages over energy, so counts and shares are approximate.", "A shell's centre is the mean energy of the middle 80% of its filled states, over all its element's atoms, and its marks are the means around their 10% and 90% points. Its count includes its share of the bonds, so a formally empty shell has one too.", "Energies are from the Fermi level, and states are counted down to −12 eV, or −17 for V 3d, Cr 3d and Si 3p. A shell may have gaps between its marks, so its centre is a mean and needn't be a level. Weight in a distant band can pull a mark far out, and the centre too.", "Densities of states are of both spins, and are converged to about 5%, except beside narrow peaks and in dips. Those at the Fermi level are averaged over about 0.1 eV, so beside a steep edge they take in its tail.", "The rest of the states lies in shells that aren't named, such as most elements' outer s, or in no orbital, as between the atoms. Most metals' empty p shells aren't projected on, so their neighbours' counts and shares take in part of that weight.", "These states are calculated without spin–orbit coupling, which would split Ir 5d.", "The remaining notes are on the crystal's structure and ground state.", "r²SCAN puts the magnetic metals Cr, Fe and Co too low in energy beside many of their compounds, so one that has been made can seem unstable, most of all where that element is among its competing phases."], "structure": {"cell": {"a": 5.84}, "sites": [["V", "4a", 0, 0, 0], ["Cr", "4c", 0.25, 0.25, 0.25], ["Ir", "4d", 0.75, 0.75, 0.75], ["Si", "4b", 0.5, 0.5, 0.5]], "relaxed_in": "r²SCAN", "starting_structure": "a calculated one from the Open Quantum Materials Database"}, "values": {"filled_shells": {"V 3d": {"electrons_per_atom": 3.8, "centre_eV": -2.87, "lower_mark_eV": -6.0, "upper_mark_eV": -0.9}, "Cr 3d": {"electrons_per_atom": 5.5, "centre_eV": -1.63, "lower_mark_eV": -5.2, "upper_mark_eV": -0.4}, "Ir 5d": {"electrons_per_atom": 8.0, "centre_eV": -4.51, "lower_mark_eV": -6.5, "upper_mark_eV": -1.9}, "Si 3p": {"electrons_per_atom": 2.9, "centre_eV": -5.15, "lower_mark_eV": -7.3, "upper_mark_eV": -2.3}}, "states_at_the_fermi_level_per_eV_per_atom": 0.27, "mean_states_per_eV_per_atom_in_ranges_from_the_fermi_level": {"−1.5 to 0 eV": 0.98, "−0.3 to 0 eV": 0.51, "0 to 0.3 eV": 0.17, "0 to 1.5 eV": 1.0}, "shares_at_the_fermi_level_percent": {"Cr 3d": 49, "V 3d": 25, "Ir 5d": 19, "Si 3p": 2, "the rest": 5}, "states_at_the_fermi_level_per_eV_per_atom_of_its_element": {"V 3d": 0.27, "Cr 3d": 0.53, "Ir 5d": 0.2, "Si 3p": 0.018}}, "ground_state": {"method": "r²SCAN", "program": "our DFT code", "energy_above_hull_meV_per_atom": 126, "magnetic_order": "none"}, "notes_on_the_results": {"notes": ["Within 1.5 eV of the Fermi level the density of states, per eV and atom and averaged over about 0.1 eV, is highest (2.02) at −1.05 eV. It stays above half of that from −1.28 to −0.83 eV. Within 1.5 eV of the Fermi level it is lowest (0.14) at +0.20 eV."]}, "run_times": {"this_property": ["Our DFT code, r²SCAN single point with density of states (4 atoms, 11×11×11 k-mesh, 19×19×19 k-mesh for the density of states): 18 s on 4 vCPUs (AMD EPYC)."]}}